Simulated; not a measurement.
{"formula": "Pb2CoPuO8", "space_group": "P2/m", "property": "band gap", "method": {"name": "HSE06, without phonons or spin–orbit coupling", "program": "dft", "known_error": "We have no test on such magnets, and in our tests on four magnetic dioxides of actinides HSE06 missed the measured gap by 0.3 eV on average."}, "notes": ["Whether the gap is direct is judged in the zone of the magnetic cell, which is twice as large as the crystal's primitive cell and folds its bands.", "If this gap lies between the filled and the empty d levels of Co, HSE06 may overstate it, since in pyrite it sets such levels over 1 eV farther apart than GW does (Zhang and Jiang, 2021, Front. Chem. 9, 747972).", "Spin–orbit coupling, which is left out, splits a partly filled f shell, and may change this gap markedly.", "The remaining notes are on the crystal's structure and ground state.", "A partly filled 5f shell has several states in r²SCAN, and a calculation can end in one that is up to 0.1 eV per atom above the lowest, with another gap and another ranking of the magnetic orders. An order of the 5f electrons can distort a crystal far more here than it really does: in our tests it strained a cubic one by 3.5%.", "r²SCAN puts the filled 5f levels of plutonium too high and the empty ones too low, so the real gap may be much wider than r²SCAN's, as it was by 1.5 to 2 eV in our tests of three dioxides.", "r²SCAN can choose the wrong magnetic order, or give one to a crystal that really has none."], "caution": "The crystal's structure or ground state is in some doubt; see the notes after the results.", "values": {"band_gap_eV": 2.41, "gap_type": "indirect", "least_direct_gap_eV": 2.48, "band_gap_with_spin_orbit_eV": null}, "structure": {"cell": {"a": 4.863, "b": 6.437, "c": 4.952, "beta": 90.41}, "sites": [["Pb", "2i", 0, 0.2373, 0], ["Co", "1g", 0.5, 0, 0.5], ["Pu", "1h", 0.5, 0.5, 0.5], ["O", "2m", 0.2272, 0, 0.7959], ["O", "2n", 0.2051, 0.5, 0.8254], ["O", "4o", 0.3096, 0.2324, 0.3317]], "relaxed_in": "r²SCAN", "starting_structure": "a calculated one from the Alexandria database"}, "ground_state": {"method": "r²SCAN", "program": "dft", "energy_above_hull_meV_per_atom": 126, "band_gap_eV": 0.71, "band_gap_with_spin_orbit_eV": 0.61, "magnetic_order": "antiferromagnetic"}, "notes_on_the_results": {"notes": ["HSE06 with spin–orbit coupling isn't set up here for magnets. The change that the coupling makes in r²SCAN would leave a gap of 2.31 eV, but what it does to this partly filled shell there needn't hold in HSE06.", "The remaining notes are on the crystal's structure and ground state.", "The crystal's relaxation began in space group Cmmm with 12 atoms in the primitive cell, and didn't keep that symmetry.", "The ground state's moments on plutonium are the spins alone, without the orbital moments that spin–orbit coupling brings. The real moments on plutonium, and their order, may be quite different, or they may vanish."]}, "run_times": {"this_property": ["HSE06 single point with band energies, 2 runs (24 atoms, 30 k-points, bands at 7 k-points, spin-polarised): 6.0 to 6.2 min each on 16 vCPUs (AMD EPYC).", "PBEsol+U single point, 2 runs (24 atoms, 12 k-points, spin-polarised): 34 to 68 s each on 4 vCPUs (Intel Xeon).", "PBEsol+U search for the lowest filling of the orbitals (24 atoms, 12 k-points, spin-polarised, light settings): 13 min on 4 vCPUs (Intel Xeon).", "Together these used 4.2 vCPU-hours."]}}